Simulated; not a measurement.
{"formula": "ScPtGe", "space_group": "P-62m", "property": "relaxed structure and formation energy", "method": {"name": "r²SCAN", "program": "dft", "known_error": "On alloys and other crystals with few anions or none in our tests, it missed measured formation enthalpies by 0.05 eV per atom and volumes by 1.5% on average. Its competing phases and elements may have used any of our builds. Put on one zero, their energies agreed within 0.13 meV per atom in nine of ten, but about one magnetic run in fifty ended in another state."}, "notes": ["A learned potential took the relaxation's first steps, and DFT finished it. No distortion of lower symmetry was looked for, except any that an order of spins or orbitals brings, so the crystal may be unstable against one.", "The values with spin–orbit coupling rest on a further run, with no atom moved. All the others leave it out.", "The hull is built from a list of measured and predicted phases of these elements, in the same method. Most of those were relaxed by a learned potential and then loosely by DFT, which in a few left the potential's cell as it was.", "In our tests the cohesive energies of 22 transition metals missed by 0.4 eV per atom on average, and a compound carries its elements' errors in proportion.", "The states at the Fermi level are averaged over about 0.1 eV.", "A label such as Pt1 counts that element's sites, in the structure's order.", "The formation energy is relative to hcp Sc (ferromagnetic in r²SCAN, unlike the real metal; the moments lower that metal by about 40 meV per Sc atom), fcc Pt and diamond Ge."], "structure": {"cell": {"a": 6.993, "c": 3.682}, "sites": [["Sc", "3f", 0.3974, 0, 0], ["Pt", "1a", 0, 0, 0], ["Pt", "2d", "1/3", "2/3", 0.5], ["Ge", "3g", 0.7349, 0, 0.5]], "relaxed_in": "r²SCAN", "before_relaxation": {"source": "a calculated one from the Open Quantum Materials Database", "space_group": "P-62m", "cell": {"a": 7.032, "c": 3.702}, "sites": [["Sc", "3f", 0.3997, 0, 0], ["Pt", "1a", 0, 0, 0], ["Pt", "2d", "1/3", "2/3", 0.5], ["Ge", "3g", 0.7364, 0, 0.5]]}}, "values": {"formation_energy_eV_per_atom": -1.101, "energy_above_hull_meV_per_atom": 48, "cohesive_energy_eV_per_atom": 5.63, "band_gap_eV": 0.0, "states_at_fermi_level_per_eV_per_atom": 0.27, "unenhanced_sommerfeld_coefficient_mJ_per_K2_per_mol_of_atoms": 0.64, "density_g_per_cm3": 9.99, "volume_Å3_per_atom": 17.33, "magnetic_order": "none", "formation_energy_with_spin_orbit_eV_per_atom": -1.094, "band_gap_with_spin_orbit_eV": 0.0, "states_at_fermi_level_with_spin_orbit_per_eV_per_atom": 0.26, "dimensions_of_bonding": 3, "is_polar": false, "nearest_neighbours_Å": {"Pt–Ge": 2.6, "Sc–Pt": 2.78}, "neighbours": {"Sc": "5 Pt (1 at 2.78 and 4 at 2.82 Å), 6 Ge (2 at 2.99 and 4 at 3.07 Å) and 6 Sc (2 at 3.68 and 4 at 3.71 Å)", "Pt1": "6 Ge at 2.61 Å and 3 Sc at 2.78 Å", "Pt2": "3 Ge at 2.60 Å and 6 Sc at 2.82 Å", "Ge": "4 Pt (2 at 2.60 and 2 at 2.61 Å) and 6 Sc (2 at 2.99 and 4 at 3.07 Å)"}, "shortest_distances_of_other_pairs_Å": {"Ge–Ge": 3.21, "Pt–Pt": 3.68}, "lowest_mixture_of_other_formulas": [{"formula": "Sc2Pt3Ge2", "space_group": "Pbam", "share_of_atoms": 0.583, "formation_energy_eV_per_atom": -1.091, "structure_is_by_analogy": true}, {"formula": "Sc2PtGe2", "space_group": "P4/mbm", "share_of_atoms": 0.417, "formation_energy_eV_per_atom": -1.015, "structure_is_from": "OQMD"}], "energy_above_that_mixture_meV_per_atom": -41}, "notes_on_the_results": {"notes": ["The crystal lies 48 meV per atom above another structure of this formula, one from the Materials Project in space group Pnma. That structure has a formation energy of −1.149 eV per atom and 17.4 Å³ per atom, and is listed with 12 atoms in its primitive cell. On its own mesh of k-points, that structure's gap is zero in r²SCAN. The Materials Project or the COD lists a sample in that space group.", "No lower state came from starting with parallel spins."]}, "run_times": {"relaxation_and_ground_state": ["The learned potential PET-MAD, first guess at the structure, which DFT may not use (9 atoms): 16 s on 4 vCPUs (AMD EPYC).", "r²SCAN single point, 5 runs (9 atoms): from 14 s (112 k-points, spin-polarised) to 23 s (250 k-points, spin-polarised, light settings) on 4 vCPUs (Intel Xeon), summing to 92 s.", "r²SCAN relaxation (9 atoms, 270 k-points, 5 steps): 16 s on 4 vCPUs (Intel Xeon).", "r²SCAN single point with band energies (9 atoms, 396 k-points, bands at 148 k-points): 16 s on 16 vCPUs (Intel Xeon).", "r²SCAN single point with density of states (9 atoms, 200 k-points, 1,600-point k-mesh for the density of states): 32 s on 4 vCPUs (Intel Xeon).", "r²SCAN+SOC single point with density of states (9 atoms, 200 k-points, 1,600-point k-mesh for the density of states): 41 s on 16 vCPUs (Intel Xeon).", "Together these used 26 vCPU-minutes."]}}